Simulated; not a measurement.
{"formula": "Y2Fe3Ir2B4", "space_group": "Fmmm", "property": "Mössbauer parameters", "of": {"nucleus": "193Ir"}, "method": {"name": "r²SCAN", "program": "dft", "known_error": "These runs use the DFT code's usual PAW data, as the ground state did."}, "notes": ["The hyperfine field rests on the calculated magnetic order, leaves out its orbital and dipolar parts, which can be as large, and isn't given as a value. It has hardly been tested at this nucleus, and may be several times off.", "Spin–orbit coupling is left out, which can move the gradients at and beside Ir. In our tests it moved some heavy elements' by next to nothing, and Bi's in Bi₂Se₃ by over half.", "The gradients are those of the magnetic state, whose order, uneven filling of the orbitals or slight distortion can give a site a gradient or an asymmetry that the structure's symmetry forbids.", "The line was fitted to shifts from −2.26 to +0.26 mm/s, so one outside that range may be further off.", "The remaining notes are on the crystal's structure and ground state.", "r²SCAN puts the magnetic metals Cr, Fe and Co too low in energy beside many of their compounds, so one that has been made can seem unstable, most of all where that element is among its competing phases.", "r²SCAN can give a metal moments that are too large, or that the real one lacks, and can choose the wrong order."], "structure": {"cell": {"a": 5.378, "b": 9.117, "c": 11.092}, "sites": [["Y", "8i", 0, 0, 0.3535], ["Fe", "4a", 0, 0, 0], ["Fe", "8f", 0.25, 0.25, 0.25], ["Ir", "8e", 0.25, 0.25, 0], ["B", "16m", 0, 0.1592, 0.1398]], "relaxed_in": "r²SCAN", "starting_structure": "a calculated one from the Open Quantum Materials Database"}, "values": {"sites": {"Ir": {"isomer_shift_mm_per_s": 0.28, "quadrupole_splitting_mm_per_s": 3.25, "Vzz_1e21_V_per_m2": 21.1, "asymmetry": 0.01, "Vzz_axis": "at 80° to its shortest bond (to B)", "contact_hyperfine_field_T": null}}}, "ground_state": {"method": "r²SCAN", "program": "dft", "energy_above_hull_meV_per_atom": 91, "magnetic_order": "antiferromagnetic"}, "notes_on_the_results": {"notes": ["The parameters are for atoms at rest. Velocities are for the γ ray of 73 keV. The splitting has the sign of eQVzz, for the ground level's tabulated quadrupole moment Q of +751 mb (Stone, IAEA, INDC(NDS)-0833, 2021).", "At Ir the calculation gives a contact hyperfine field of size 17.9 T.", "By Löwdin's projections in the DFT code, Ir's d orbitals hold 7.85 electrons, and dxy + dx²−y² − (dxz + dyz)/2 − dz² is −0.27, with z along the axis of Vzz. These counts move charge from anions to cations, so they compare only between sites with like neighbours, and to about 0.03 electron. A positive imbalance makes Vzz more positive, but uneven p orbitals, which aren't counted, often outweigh it.", "The isomer shift is against Ir metal, from the density at the nucleus by a straight line that is fitted to the measured shifts of 7 sites. So few sites make the known error itself unsure, and five of them are complex ions, which we calculated in salts of our own choice."]}, "run_times": {"this_property": ["r²SCAN single point with electric field gradients (22 atoms, 720 k-points, spin-polarised): 3.5 min on 16 vCPUs (Intel Xeon).", "r²SCAN single point with electric field gradients on a coarser k-mesh as a check (22 atoms, 384 k-points, spin-polarised): 80 s on 16 vCPUs (Intel Xeon).", "r²SCAN single point (22 atoms, 360 k-points, spin-polarised): 77 s on 16 vCPUs (AMD EPYC).", "Together these used 98 vCPU-minutes."]}}